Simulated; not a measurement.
{"formula": "NiPdZnGa", "space_group": "F-43m", "property": "plasma frequency and Fermi velocity", "method": {"name": "r²SCAN", "program": "The DFT code and BoltzTraP2 26.3.1", "known_error": "In our tests on 28 metals, its plasma frequencies missed the measured ones by 13% in the median and were mostly too high, most of all in the magnets Fe and FeSn, at 1.7 and 2.6 times the measured."}, "notes": ["BoltzTraP2 interpolated the bands from 145 irreducible k-points. The sums over the Fermi surface are at 300 K, without spin–orbit coupling. The plasma frequency is Drude's, unscreened. All electrons are taken to have one mean free path λ, which isn't calculated. Correlations that make electrons heavier are left out."], "structure": {"cell": {"a": 5.932}, "sites": [["Ni", "4a", 0, 0, 0], ["Pd", "4b", 0.5, 0.5, 0.5], ["Zn", "4c", 0.25, 0.25, 0.25], ["Ga", "4d", 0.75, 0.75, 0.75]], "relaxed_in": "r²SCAN", "starting_structure": "a calculated one from the Open Quantum Materials Database"}, "values": {"plasma_frequency_eV": 7.37, "rms_fermi_velocity_1e5_m_per_s": 7.89, "resistivity_times_mean_free_path_1e-16_ohm_m2": 7.3}, "ground_state": {"method": "r²SCAN", "program": "dft", "energy_above_hull_meV_per_atom": 80, "magnetic_order": "none"}, "notes_on_the_results": {"notes": ["On their own k-mesh, these sums have 0.44 states per eV and atom at the Fermi level."]}, "run_times": {"this_property": ["r²SCAN single point with band energies, 3 runs (4 atoms, 1,024 k-points): from 8 s (bands at 56 k-points) to 20 s (bands at 320 k-points) on 4 vCPUs (Intel Xeon), summing to 40 s.", "BoltzTraP2, band interpolation and Boltzmann transport, 2 runs (4 atoms, 3 bands): 9 s (56 irreducible k-points) and 9 s (145 irreducible k-points) on 4 vCPUs (AMD EPYC).", "Together these used 3.9 vCPU-minutes."]}}